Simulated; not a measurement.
{"property": "formation energy and charge levels of a defect in a 2D semiconductor or insulator", "host": "monolayer WSe₂ (2H) under 2% biaxial compression", "formula": "WSe2", "defect": "H on a site of Se", "symbol": "H_Se", "series": ["Atoms on a site of Se, in monolayer WSe₂ under 2% biaxial compression, with what is put in changing", "H_Se in monolayer WSe₂, with the biaxial strain changing"], "method": "Plane-wave PAW DFT in our DFT code, on a free-standing monolayer that repeats only in its plane, with no symmetry and no vibrations. r²SCAN+rVV10 made 62 rough relaxations in a cell of 48 sites at one k-point, from different sites, remade bonds, random moves and net spins, and from the lowest neutral shapes among 120 relaxations in a learned potential. The search had no starts from the learned potential PET-MAD. In 3,051 other cases its starts gave a neutral form over 0.1 eV (4% of a typical gap) below the other first starts' in 1.0%, and such a form of another defect in 2.4%. That test covered only neutral states. r²SCAN+rVV10 relaxed the lowest few at each charge in the main cell of 108 sites at Γ, and HSE06, which has no dispersion here, relaxed the lowest few of those, and each charge's shape at the next. r²SCAN+rVV10 also tried HSE06's lowest. rev-vdW-DF2 relaxed only r²SCAN+rVV10's lowest, or failing that HSE06's. Each of these three functionals has its own lattice, which is strained and held. Forces were brought under 0.025 eV/Å. The charges from −2 to +2 were tried. The screened hybrid is a single point on HSE06's structure. It is r²SCAN with a share of exact exchange that follows the sheet's calculated screening, from 7% at short range to 100% at long range. Spin–orbit coupling is only in the values that name it, which are single points with any moment along the normal. Each listed charge's lowest state in the main cell was tested by our DFT code's search for lower electronic states. A charged cell is corrected to a lone defect by our own form of the dielectric-slab correction (after Komsa and others, Phys. Rev. X 4, 031044), with r²SCAN+rVV10's static polarisabilities and the far atoms' potentials.", "lab_check_and_known_error": "This kind missed its lab check for levels, sites and ionisation energies, and passed it for the type of doping. The levels were measured by tunnelling in Mo and W dichalcogenides on substrates, while these sheets are free, and are themselves uncertain by 0.1 to 0.35 eV. With spin–orbit shifts added, HSE06's one-electron levels missed 21 measured depths by 0.30 eV on average (14% of the gap, against a mark of 10%), mostly by being shallower, and ordered 87% of clearly different pairs rightly. Its charge transition levels missed 12 by 0.29 eV (15%), the screened hybrid's by 0.27 (14%), and both ordered only 55% rightly. HSE06 had the measured type of doping in 24 of 26 cases, and the site, shape or spin in 10 of 14, some of them measured on thicker crystals, and two hosts' ionisation energies missed by 3% on average. Before doubtful measurements were set aside those were 25 of 29, 10 of 15 and, for three hosts, 6%. No formation energy was checked against a measurement. In r²SCAN+rVV10, and mostly in Mo and W dichalcogenides, a cell about twice as large moved formation energies and levels by 0.02 eV on average (under 1% of the mean energy or gap), though a shallow carrier's can move by 0.2. In that functional VASP repeated 49 formation energies to 0.02 eV on average (0.7% of their mean size), and 99 levels to under 0.01 eV (0.3% of the gap). In 59 cases from across this kind, a search with three times the starts found an HSE06 state that was over 0.1 eV lower (4% of a typical gap) at 10 of 195 charges, by up to 0.85 eV, though at none in a Mo or W dichalcogenide.", "definitions": "A defect counts as named while its guests stay near their sites and no other atom leaves its own by most of a bond. Other defects of the same atoms, such as swaps, weren't searched in full. Charge transition levels are thermodynamic, between the lowest shapes and spins found at each charge, and include the weakly screened energy of charging a sheet in vacuum. Of the band gaps, only the screened hybrid's and G₀W₀'s have that energy too, so a level just beyond another method's edge (a negative depth) can be inside a free sheet's gap. The screened hybrid's depths can be a few tenths of an eV too large, as its gap is mostly wider than G₀W₀'s and lacks spin–orbit coupling. A substrate or a dielectric would narrow the gap, and make donors and acceptors shallower. A carrier spreads over the cell if its mean weight on the outer half of the atoms is over 60% of that on all. A charge that is only such a carrier isn't counted, and a method that doesn't hold a charge has no value for its levels. A defect that is positive at mid-gap acts as a donor, and one that is negative as an acceptor, while a neutral one may still be a deep trap. There two charges are given where a level lies within 0.1 eV, and a neutral defect's spread carrier counts as given up. The screening length is 2π times the in-plane polarisability. One-electron levels are Kohn–Sham eigenvalues above that method's valence band, aligned by the far atoms with no charge correction. They're among the ten bands on either side of the last filled one, less those that spread over the cell. Without spin or spin–orbit coupling each holds two electrons. HSE06's solid reservoirs have r²SCAN+rVV10's cells, which are scaled to its own minimum unless they hold layers, chains or molecules. In a limit that is rich in one of the host's elements, the monolayer sets the other's, and no further compound is considered. A method in which the monolayer is unstable against its elements has no such limits. Heights count from the bent sheet, and nearest atoms are in Å from the defect's middle, with z along the normal. Moments are Hirshfeld's. A small v is a vacancy.", "notes": ["H_Se(-1) is counted, in r²SCAN+rVV10 and the runs that start from it, with a net spin of 0 μB and another shape. There: One H lies 0.82 Å inwards and 0.32 Å sideways from a site of Se, with 3 W at 1.83, 2.13 and 2.15 Å. Of the host's atoms, these have drawn together: W–W from 3.23 to 2.85 Å.", "H_Se(-1) has another spin within 0.05 eV in HSE06, so its spin is undecided.", "At the charge +2, r²SCAN+rVV10 didn't hold a further hole at the defect.", "In r²SCAN+rVV10 the level to the charge -2 lies well inside the conduction band, and isn't listed."], "host_values": {"lattice_constants_Å": {"HSE06": [3.221], "r²SCAN+rVV10": [3.233], "rev-vdW-DF2": [3.238]}, "bonds_in_HSE06_Å": {"W–Se": [2.51]}, "band_gap_eV": {"HSE06": 2.15, "screened hybrid": 2.67, "r²SCAN+rVV10": 1.77, "rev-vdW-DF2": 1.55, "r²SCAN+rVV10 with spin–orbit coupling": 1.42}, "valence_band_from_the_vacuum_eV": {"HSE06": -5.4, "screened hybrid": -5.7, "r²SCAN+rVV10": -5.26, "rev-vdW-DF2": -5.24, "r²SCAN+rVV10 with spin–orbit coupling": -5.03}, "static_screening_length_in_r²SCAN+rVV10_Å": 43.5, "formation_energy_eV_per_formula_unit": {"HSE06": -1.9, "r²SCAN+rVV10": -1.58, "rev-vdW-DF2": -1.44}}, "formation_energy_when_neutral_eV": {"from H₂ gas and solid Se (P3_121)": {"HSE06": 2.32, "r²SCAN+rVV10": 2.27, "rev-vdW-DF2": 2.19}, "on the two limits": "They are lower bounds, since a guest's own compounds with the host's elements may form first, which can raise them by several eV.", "W-rich, with H from H₂ gas": {"HSE06": 1.37, "r²SCAN+rVV10": 1.48, "rev-vdW-DF2": 1.47}, "Se-rich, with H from H₂ gas": {"HSE06": 2.32, "r²SCAN+rVV10": 2.27, "rev-vdW-DF2": 2.19}}, "charge_with_the_Fermi_level_at_mid_gap": {"HSE06": "0", "screened hybrid": "0", "r²SCAN+rVV10": "0", "rev-vdW-DF2": "0"}, "charges_stable_within_the_gap": {"HSE06": [1, 0, -1], "screened hybrid": [1, 0, -1]}, "charge_transition_levels": [{"transition": "(+1/0)", "from_the_vacuum_eV": {"HSE06": -4.79, "screened hybrid": -4.82, "r²SCAN+rVV10": -4.83, "rev-vdW-DF2": -4.85, "r²SCAN+rVV10 with spin–orbit coupling": -4.81}, "above_the_valence_band_eV": {"HSE06": 0.62, "screened hybrid": 0.88, "r²SCAN+rVV10": 0.43, "rev-vdW-DF2": 0.39, "r²SCAN+rVV10 with spin–orbit coupling": 0.21}, "below_the_conduction_band_eV": {"HSE06": 1.54, "screened hybrid": 1.79, "r²SCAN+rVV10": 1.33, "rev-vdW-DF2": 1.16, "r²SCAN+rVV10 with spin–orbit coupling": 1.21}}, {"transition": "(0/-1)", "caution": "Some of these results are doubtful; see the notes after them.", "from_the_vacuum_eV": {"HSE06": -3.78, "screened hybrid": -3.8, "r²SCAN+rVV10": -3.84, "rev-vdW-DF2": -3.95, "r²SCAN+rVV10 with spin–orbit coupling": -3.83}, "above_the_valence_band_eV": {"HSE06": 1.63, "screened hybrid": 1.9, "r²SCAN+rVV10": 1.43, "rev-vdW-DF2": 1.28, "r²SCAN+rVV10 with spin–orbit coupling": 1.2}, "below_the_conduction_band_eV": {"HSE06": 0.53, "screened hybrid": 0.77, "r²SCAN+rVV10": 0.34, "rev-vdW-DF2": 0.26, "r²SCAN+rVV10 with spin–orbit coupling": 0.22}, "notes_on_the_results": {"caution": ["At the charge -1, r²SCAN+rVV10 has another shape or spin than HSE06, and rev-vdW-DF2 starts from that."]}}], "agreement_of_the_methods": "HSE06, r²SCAN+rVV10 and rev-vdW-DF2 agree on the sign of the formation energy from the elements, and span 0.13 eV, or 6% of the largest. HSE06, screened hybrid, r²SCAN+rVV10 and rev-vdW-DF2 agree on its charge at mid-gap. From the vacuum, the 4 functionals' (+1/0) levels span 0.06 eV, or 3% of HSE06's gap. From the vacuum, the 4 functionals' (0/-1) levels span 0.17 eV, or 8% of HSE06's gap.", "states": [{"charge": 1, "method": "HSE06", "net_spin_μB": 0, "structure": "One H lies 0.79 Å inwards from a site of Se, with 3 W at 2.02 Å.", "Bader_charges_e": ["H -0.44"], "one_electron_levels_in_the_gap_eV": {"HSE06": ["1.28 (×2): empty, 59% on W, 31% on Se, 10% on H"], "r²SCAN+rVV10 with spin–orbit coupling": ["0.60 (×2): empty", "0.73 (×2): empty"]}, "charge_correction_eV": 0.76, "nearest_atoms": ["H 0.00 0.00 0.82", "W 0.00 -1.78 -0.14", "W 1.54 0.89 -0.14", "W -1.54 0.89 -0.13", "Se 0.00 0.00 -1.90", "Se 1.56 -2.71 1.61", "Se 3.12 0.00 1.61", "Se -1.57 2.70 1.61", "Se 1.57 2.70 1.61", "Se -3.13 0.00 1.61", "Se -1.56 -2.71 1.61", "W 3.18 -1.84 -0.07", "W 0.00 3.67 -0.07", "W -3.18 -1.84 -0.07"]}, {"charge": 0, "method": "HSE06", "net_spin_μB": 1, "structure": "One H lies 0.82 Å inwards and 0.05 Å sideways from a site of Se, with 3 W at 1.97 (×2) and 2.12 Å.", "largest_moments_μB": ["W 0.53", "W 0.16", "W 0.08"], "Bader_charges_e": ["H -0.43"], "one_electron_levels_in_the_gap_eV": {"HSE06": ["0.64: up, filled, 59% on W, 32% on Se, 10% on H", "1.61: up, empty, 60% on W, 31% on Se, 10% on H", "1.71: down, empty, 58% on W, 34% on Se, 8% on H", "1.75: down, empty, 59% on W, 32% on Se, 9% on H"], "r²SCAN+rVV10 with spin–orbit coupling": ["0.47: filled", "0.99 (×2): empty", "1.17: empty"]}, "nearest_atoms": ["H 0.00 0.00 0.79", "W -1.49 0.89 -0.14", "W 1.51 0.87 -0.13", "W 0.03 -1.89 -0.19", "Se 0.01 -0.06 -1.91", "Se -3.08 -0.04 1.59", "Se 3.11 -0.04 1.60", "Se -1.53 -2.76 1.59", "Se 1.56 2.67 1.62", "Se 1.57 -2.77 1.60", "Se -1.54 2.68 1.62", "W 0.01 3.65 -0.07", "W -3.17 -1.90 -0.08", "W 3.20 -1.90 -0.08"]}, {"charge": -1, "method": "HSE06", "net_spin_μB": 2, "structure": "One H lies 0.87 Å inwards from a site of Se, with 3 W at 2.01 Å.", "largest_moments_μB": ["W 0.56", "W 0.55", "W 0.55", "W -0.06", "W -0.06", "W -0.06"], "Bader_charges_e": ["H -0.41"], "one_electron_levels_in_the_gap_eV": {"HSE06": ["0.95 (×2): up, filled, 60% on W, 30% on Se, 10% on H", "2.08 (×2): down, empty, 54% on W, 42% on Se"], "r²SCAN+rVV10 with spin–orbit coupling": ["0.67 (×2): filled"]}, "charge_correction_eV": 0.78, "nearest_atoms": ["H 0.00 0.00 0.73", "W 1.56 0.90 -0.16", "W -0.01 -1.80 -0.16", "W -1.57 0.90 -0.16", "Se -0.01 0.00 -1.91", "Se -1.57 2.70 1.60", "Se 1.55 -2.70 1.60", "Se 3.11 0.01 1.60", "Se -3.12 0.01 1.60", "Se 1.55 2.70 1.60", "Se -1.56 -2.70 1.60", "W 3.19 -1.84 -0.08", "W -0.01 3.69 -0.08", "W -3.20 -1.84 -0.08"], "next_states_found": [{"higher_by_eV": {"HSE06": 0.03}, "net_spin_μB": 0, "structure": "One H lies 0.81 Å inwards and 0.33 Å sideways from a site of Se, with 3 W at 1.83 and 2.15 (×2) Å. Of the host's atoms, these have drawn together: W–W from 3.22 to 2.85 Å."}]}], "run_times": ["r²SCAN+rVV10 single point in our DFT code (48 atoms): 22 s on 4 vCPUs (AMD EPYC).", "r²SCAN+rVV10 rough relaxations of the search, up to eight in turn, in our DFT code, 19 runs (48 atoms): 26 to 2,270 s each on 4 vCPUs (AMD EPYC 9755).", "relaxations with a learned potential, and not DFT (48 atoms): 5 s on one shared H100.", "r²SCAN+rVV10 single point in our DFT code, 5 runs (108 atoms): 49 to 186 s each on 16 vCPUs (AMD EPYC, AMD EPYC 9755).", "r²SCAN+rVV10 relaxation in our DFT code, 8 runs (108 atoms): 123 to 649 s each on 16 vCPUs (AMD EPYC 9755).", "HSE06 single point in our DFT code (108 atoms): 577 s on 16 vCPUs (AMD EPYC 9755).", "HSE06 relaxation in our DFT code, 5 runs (108 atoms): 14 to 88 s each on one H100.", "HSE06 search for a lower electronic state in our DFT code, 4 runs (108 atoms): 60 to 97 s each on one H100.", "r²SCAN+rVV10 search for a lower electronic state in our DFT code, 4 runs (108 atoms): 469 to 832 s each on 16 vCPUs (AMD EPYC 9755, Intel Xeon 6975P-C).", "screened hybrid single point in our DFT code (108 atoms): 33 s on one H100.", "screened hybrid single point with a search for a lower electronic state in our DFT code, 3 runs (108 atoms): 76 to 138 s each on one H100.", "rev-vdW-DF2 single point in our DFT code (108 atoms): 48 s on 16 vCPUs (Intel Xeon).", "rev-vdW-DF2 relaxation with a search for a lower electronic state in our DFT code, 3 runs (108 atoms): 126 to 506 s each on 16 vCPUs (AMD EPYC 9755).", "r²SCAN+rVV10 spin–orbit single point in our DFT code (108 atoms): 20 s on one H100.", "r²SCAN+rVV10 spin–orbit single point with a search for a lower electronic state in our DFT code, 3 runs (108 atoms): 21 to 56 s each on one H100."]}